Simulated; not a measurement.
{"formula": "Tl2InAlSe4", "space_group": "C2", "property": "effective masses", "method": {"name": "r²SCAN+rVV10 without spin–orbit coupling or phonons, as the bare bands' conductivity masses, averaged over each edge's carriers at 300 K", "program": "The DFT code and BoltzTraP2 26.3.1", "known_error": "Without spin–orbit coupling, masses in compounds of Tl, Pb, Bi, Po or At can be far off, and in our tests on two lead chalcogenides were about four times the measured ones or more."}, "notes": ["A carrier's mass is the harmonic mean over directions.", "The distance to the next band is the least at one k-point, among the states within 0.1 eV of the edge.", "Spin–orbit coupling on its heavy atoms can change the masses markedly.", "Coordinates of k are in the reciprocal axes of the conventional cell.", "The remaining notes are on the crystal's structure and ground state.", "The gap in r²SCAN+rVV10 is typically 20 to 30% too narrow, by our tests.", "With spin–orbit coupling a gap in r²SCAN+rVV10 is usually too narrow, so it needn't be nearer the real one than the gap without."], "values": {"electron_mass_mₑ": 0.5, "electron_masses_by_direction_mₑ": {"at 6° from the normal to the ab plane": 0.21, "at 6° from a": 1.6, "along b": 1.9}, "electron_density_of_states_mass_mₑ": 1.8, "effective_density_of_conduction_states_at_300_K_per_cm3": 6e+19, "conduction_bottom_at": "near k = (0.31, 0, 0.09)", "distance_to_the_next_conduction_band_eV": 0.46, "hole_mass_mₑ": 0.68, "hole_masses_by_direction_mₑ": {"at 18° from the normal to the bc plane": 0.52, "at 18° from c": 0.77, "along b": 0.85}, "hole_density_of_states_mass_mₑ": 1.1, "effective_density_of_valence_states_at_300_K_per_cm3": 2.7e+19, "valence_top_at": "near k = (0, 0.71, 0)", "distance_to_the_next_valence_band_eV": 0.34}, "structure": {"cell": {"a": 9.977, "b": 8.691, "c": 7.342, "beta": 132.6}, "sites": [["Tl", "2a", 0, 0, 0], ["Tl", "2b", 0, 0.7509, 0.5], ["In", "2a", 0, 0.5356, 0], ["Al", "2b", 0, 0.2885, 0.5], ["Se", "4c", 0.1743, 0.423, 0.4361], ["Se", "4c", 0.2299, 0.1802, 0.9043]], "relaxed_in": "r²SCAN+rVV10", "starting_structure": "a calculated one from the Alexandria database"}, "ground_state": {"method": "r²SCAN+rVV10", "program": "dft", "energy_above_hull_meV_per_atom": 61, "magnetic_order": "none"}, "run_times": {"this_property": ["r²SCAN+rVV10 single point with band energies, 5 runs (8 atoms, 45 k-points): from 11 s (bands at 72 k-points) to 27 s (bands at 320 k-points) on 16 vCPUs (Intel Xeon), summing to 96 s.", "r²SCAN+rVV10 single point with band energies, 2 runs (8 atoms, 45 k-points): 15 s (bands at 2 k-points) and 37 s (bands at 54 k-points) on 4 vCPUs (Intel Xeon).", "BoltzTraP2, band interpolation and Boltzmann transport (8 atoms, 4 bands, 633 irreducible k-points): 24 s on 4 vCPUs (Intel Xeon).", "Together these used 31 vCPU-minutes."]}}